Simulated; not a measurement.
{"formula": "Y3SnC", "space_group": "Pm-3m", "property": "vacancy", "of": {"defect": "C vacancy", "charge": 0}, "method": {"name": "r²SCAN supercell, relaxed in a fixed cell", "program": "dft", "known_error": "In 25 pure metals the vacancy's energy was 0.3 eV from the measured one on average and up to 1.1 eV off; no alloy or metallic compound was checked, and of magnetic compounds only two oxides, whose O vacancies were 0.3 and 0.9 eV too high."}, "notes": ["It is in a supercell of 50 atoms that repeats every 10.9 Å.", "Its cell was run without spin, so no moment was looked for.", "In the compound the chemical potential of C is at most its element's, and wherever it is lower, the vacancy costs less by as much.", "The values leave out spin–orbit coupling."], "values": {"formation_energy_with_its_atom_put_in_its_element_eV": 2.33, "the_same_with_no_atom_moved_eV": 2.47, "element_as": "graphite (space group P6_3/mmc)", "change_of_net_moment_muB": null}, "structure": {"cell": {"a": 4.887}, "sites": [["Y", "3c", 0, 0.5, 0.5], ["Sn", "1a", 0, 0, 0], ["C", "1b", 0.5, 0.5, 0.5]], "relaxed_in": "r²SCAN", "starting_structure": "a calculated one from the Materials Project"}, "ground_state": {"method": "r²SCAN", "program": "dft", "energy_above_hull_meV_per_atom": 0, "magnetic_order": "none"}, "notes_on_the_results": {"notes": ["Relaxing moves the nearest atoms: 6 Y by 0.05 Å outwards.", "A learned potential (PET-OMat) gave DFT its first guess, and found no other low minimum by pushing the atoms around this vacancy."]}, "run_times": {"this_property": ["The learned potential PET-OMat, relaxations of a supercell with a vacancy (49 atoms, 1 defect position): 20 s on 16 vCPUs (Intel Xeon).", "r²SCAN relaxation in a fixed cell, 2 runs (18 k-points, 4 steps): 26 s (49 atoms) and 28 s (50 atoms) on 16 vCPUs (AMD EPYC).", "r²SCAN single point, 2 runs (5 atoms): 10 s (180 k-points) and 36 s (1,440 k-points) on 4 vCPUs (AMD EPYC).", "r²SCAN single point, 2 runs (49 atoms): 21 s (18 k-points) and 2.3 min (144 k-points) on 16 vCPUs (AMD EPYC).", "Together these used 66 vCPU-minutes.", "Its runs, timed or not, include those on the perfect crystal, but not any shared ones behind its element's energy."]}}